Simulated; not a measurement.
{"formula": "NbV4In", "space_group": "F-43m", "property": "altermagnetism and spin splitting", "method": {"name": "r²SCAN", "program": "The DFT code and BoltzTraP2 26.3.1", "known_error": "Its classing of a given order agreed with a second analysis for all 137 antiferromagnets in our tests, and r²SCAN overstated the largest splitting by 40% in the one metal that we set against photoemission (Yang et al., arXiv:2405.12575)."}, "caution": "The crystal's structure or ground state is in some doubt; see the notes after the results.", "structure": {"cell": {"a": 7.172}, "sites": [["Nb", "4a", 0, 0, 0], ["V", "16e", 0.6284, 0.6284, 0.6284], ["In", "4c", 0.25, 0.25, 0.25]], "relaxed_in": "r²SCAN", "starting_structure": "a calculated one from the Alexandria database"}, "values": {"is_altermagnet": true, "largest_spin_moment_within_a_sphere_μB": 0.32, "wave_type": "d", "mean_splitting_in_the_top_1_eV_of_filled_states_eV": 0.064, "mean_splitting_in_the_bottom_1_eV_of_empty_states_eV": 0.091, "largest_splitting_in_those_filled_states_eV": 0.322, "largest_spin_polarisation_of_a_current_percent": null, "is_clearly_below_other_sorts_of_order": false, "best_other_order_less_best_altermagnet_meV_per_magnetic_atom": 0.1}, "ground_state": {"method": "r²SCAN", "program": "dft", "energy_above_hull_meV_per_atom": 126, "magnetic_order": "antiferromagnetic", "kind_of_order_is_decided_in_this_method": false}, "notes_on_the_results": {"notes": ["In the calculated order, spins are opposed in 2/3 of the V–V pairs at 2.47 Å and in 2/3 at 2.60 Å. The real crystal's pattern can be another.", "It is an altermagnet, of d-wave type. No translation or inversion takes one spin's atoms to the other's, but a fourfold rotoinversion does. So the two spins' bands are split, with a sign that changes across two surfaces through Γ. Of the orders that were searched, the best that isn't an altermagnet lies within 4 meV per V of it, which is too close to rank. An order that alternates from cell to cell is no altermagnet. For each of the 3 distinct ways to double the cell, the one that is most like this order was also run, with no atom moved from this order's own relaxed structure. The lowest of those, which alternates across the (100) planes, lies within 4 meV per V of it, which is too close to rank. Its moments died away in that run. Of the others, 1 couldn't be compared, since it turned into an altermagnet as the electrons converged. The energy that is given for the best other order counts the lowest of the doubled cells too.", "The splittings leave out spin–orbit coupling, and are between each band and the same band of the other spin at its k-point. A mean splitting is over a mesh of 1,009 k-points that is skewed to keep off the planes where symmetry allows no splitting. The largest splitting found in the top 1 eV of the filled states is 0.32 eV, between −0.03 and +0.29 eV from the Fermi level, at a point near k = (0.5, 0.5, 0.35). Bands are paired in order of energy, which understates a splitting where they cross. By BoltzTraP2, at 300 K and with one relaxation time for both spins, a current is polarised by 3% at most, which is less than the k-mesh resolves. Here k is in the reciprocal axes of the conventional cell.", "The remaining notes are on the crystal's structure and ground state.", "The magnetic order is undecided, since the lowest states are too close to rank with confidence. DFT often gives a metal weak moments that the real one lacks, so this one's may not be real."]}, "run_times": {"this_property": ["r²SCAN single point with band energies (6 atoms, 1,024 k-points, bands at 504 k-points, spin-polarised): 25 s on 16 vCPUs (AMD EPYC).", "BoltzTraP2, band interpolation and Boltzmann transport for one spin (6 atoms, 8 bands, 343 irreducible k-points): 3 s on 16 vCPUs (AMD EPYC).", "r²SCAN single point (6 atoms, 8×8×8 k-mesh, spin-polarised): 60 s on 4 vCPUs (Intel Xeon).", "r²SCAN single point, 5 runs (12 atoms, 256 k-points, spin-polarised): 16 s to 3.0 min each on 16 vCPUs, summing to 4.2 min.", "Together these used 79 vCPU-minutes."]}}